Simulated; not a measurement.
{"formula": "CoPtO2", "space_group": "R-3m", "property": "surface energy and work function", "of": {"face": "(1 0 -1 1)", "termination": "half a plane of Co, with O at 0.94 Å beneath it as cut"}, "method": {"name": "r²SCAN+U (U = 2.3 eV on Co) on a slab", "program": "dft", "known_error": "In our r²SCAN tests, work functions were 0.2 eV too low on average and up to 0.7 (37 faces of 16 crystals), and five elements' mean surface energies within 21% of measurement; compounds' are untested. No slab in those tests had a U."}, "notes": ["The slab has no spin, so any moment that Co would take up at the face is left out.", "The surface stress is rough: in our test on one face of a metal, it went from 0.8 to 1.9 N/m with the mesh and the thickness.", "The cut leaves half of one plane on each side, and a face that ends in a whole plane can have very different values.", "The cut breaks 17.7 Co–O (1.90 Å) and 11.8 Pt–Pt (2.83 Å) bonds per nm², for the two new faces together.", "With a U, the d or f electrons at a face may have several states, and no other was sought.", "The values leave out spin–orbit coupling."], "caution": "The crystal's structure or ground state is in some doubt; see the notes after the results.", "values": {"surface_energy_J_per_m2": 2.33, "work_function_eV": 4.29, "tensile_surface_stress_averaged_over_directions_N_per_m": 0.6, "outer_atoms_move_out_from_slab_middle_A": {"Co": -0.25}}, "structure": {"cell": {"a": 2.825, "c": 17.808}, "sites": [["Co", "3a", 0, 0, 0], ["Pt", "3b", 0, 0, 0.5], ["O", "6c", 0, 0, 0.3879]], "relaxed_in": "r²SCAN+U (U = 2.3 eV on Co)", "starting_structure": "a calculated one from the Materials Project", "slab": {"atoms": 48, "thickness_A": 14.5, "surface_cell": {"a": 5.65, "b": 6.16, "gamma": 103.3}}}, "ground_state": {"method": "r²SCAN+U", "program": "dft", "energy_above_hull_meV_per_atom": 0, "magnetic_order": "none"}, "notes_on_the_results": {"notes": ["The slab is bare and stoichiometric. A learned potential (PET-OMat) chose its cut and starting positions, from which r²SCAN+U relaxed it. A reconstruction may have been missed, and no other thickness was tried.", "The remaining notes are on the crystal's structure and ground state.", "The crystal comes out as a metal with its U, which suits insulators: a U favours moments, and an order of charges or orbitals that would open a gap can be missed."]}, "run_times": {"this_property": ["The learned potential PET-OMat, first guess at the structure, which DFT may not use (4 atoms): 8 s on 4 vCPUs (AMD EPYC).", "The learned potential PET-OMat, screening and relaxations of candidate slabs, 3 runs (at most 112 atoms): from 23 s (1 face) to 2.7 min (12 faces) on 16 vCPUs, summing to 3.7 min.", "r²SCAN+U relaxation in a fixed cell, 3 runs (cell with vacuum): from 73 s (12 atoms, 169 k-points, 4 steps) to 8.0 min (48 atoms, 42 k-points, 7 steps) on 16 vCPUs (AMD EPYC), summing to 14 min.", "r²SCAN+U single point, 3 runs: from 75 s (8 atoms, 2,430 k-points) to 14 min (48 atoms, 90 k-points, cell with vacuum) on 16 vCPUs (AMD EPYC), summing to 18 min.", "r²SCAN+U single point, 3 runs: from 62 s (4 atoms, 4,400 k-points) to 2.2 min (4 atoms, 5,040 k-points) on 4 vCPUs (AMD EPYC), summing to 5.0 min.", "Together these used 9.8 vCPU-hours.", "These runs were for 3 cuts of its faces together."]}}